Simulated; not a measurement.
{"formula": "Fe3Co5", "space_group": "Cmmm", "property": "magnetic moments under pressure", "method": {"name": "r²SCAN, from cells of slightly less and more volume with the shape and atoms relaxed, at 0 K", "program": "dft", "known_error": "In our tests of r²SCAN on three strongly magnetic metals, the net moment's fall with pressure was within 12% of the measured one in two of them, but three times too small in YFe₂, and in 29 crystals whose d ln m/d ln V was 1 or more, another meta-GGA found no magnetic order in half, and typically differed by a factor of two in the rest."}, "notes": ["The remaining notes are on the crystal's structure and ground state.", "r²SCAN puts the magnetic metals Cr, Fe and Co too low in energy beside many of their compounds, so one that has been made can seem unstable, most of all where that element is among its competing phases.", "r²SCAN can give a metal moments that are too large, or that the real one lacks, and can choose the wrong order."], "structure": {"cell": {"a": 5.664, "b": 7.989, "c": 3.997}, "sites": [["Fe", "2a", 0, 0, 0], ["Fe", "4j", 0, 0.2508, 0.5], ["Co", "2b", 0.5, 0, 0], ["Co", "4e", 0.25, 0.25, 0], ["Co", "4h", 0.2494, 0, 0.5]], "relaxed_in": "r²SCAN", "starting_structure": "a calculated one from the Alexandria database"}, "values": {"log_moment_slope_with_log_volume": 0.3, "hydrostatic_bulk_modulus_GPa": 208}, "ground_state": {"method": "r²SCAN", "program": "dft", "energy_above_hull_meV_per_atom": 15, "magnetic_order": "ferromagnetic"}, "notes_on_the_results": {"notes": ["With 2% less and more volume (steps of 0.02 in ln V), and the shape and atoms relaxed, in the same magnetic order, the pressure changes by +4.32 and −4.00 GPa, which is a bulk modulus of 208 GPa. Each 1% of volume changes a by 0.33%, b by 0.34% and c by 0.33%.", "The integral of the spin density's size, which is 2.54 μB per atom, changes by −0.65% when squeezed and by +0.56% when stretched, so d ln m/d ln V is 0.30. The net moment changes by −0.070 and +0.041 μB per formula unit."]}, "run_times": {"this_property": ["r²SCAN relaxation in a fixed cell, 8 runs (8 atoms, 1,000 k-points, spin-polarised): from 13 s (1 step) to 31 s (3 steps) on 16 vCPUs (AMD EPYC), summing to 2.9 min."]}}